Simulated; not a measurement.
{"formula": "GaAlO3", "space_group": "R32", "property": "vacancy", "of": {"defect": "Al vacancy", "charge": 0}, "method": {"name": "r²SCAN supercell, relaxed in a fixed cell", "program": "dft", "known_error": "In 25 pure metals the vacancy's energy was 0.3 eV from the measured one on average and up to 1.1 eV off, and five vacancies other than O's in compounds with a gap were 0.2 to 1.1 eV too low; no alloy or metallic compound was checked, and of magnetic compounds only two oxides, whose O vacancies were 0.3 and 0.9 eV too high."}, "notes": ["It is in a supercell of 120 atoms that repeats every 10.5 Å.", "In the compound the chemical potential of Al is at most its element's, and wherever it is lower, the vacancy costs less by as much.", "Only the neutral defect was calculated, though in a crystal with a gap a charged one may cost less.", "The remaining notes are on the crystal's structure and ground state.", "The gap in r²SCAN is typically 20 to 30% too narrow, by our tests."], "caution": "Some of these results are doubtful; see the notes after them.", "values": {"formation_energy_with_its_atom_put_in_its_element_eV": 13.07, "the_same_with_no_atom_moved_eV": 14.28, "element_as": "fcc Al (space group Fm-3m)", "change_of_net_moment_muB": 3.0}, "structure": {"cell": {"a": 4.876, "c": 13.212}, "sites": [["Ga", "6c", 0, 0, 0.1043], ["Al", "6c", 0, 0, 0.3971], ["O", "9d", 0.3165, 0, 0], ["O", "9e", 0.7055, 0, 0.5]], "relaxed_in": "r²SCAN", "starting_structure": "an ordered model of a disordered alloy, made by putting other elements into a structure from the Materials Project or the Crystallography Open Database and relaxing it with the learned potential PET-OMat"}, "ground_state": {"method": "r²SCAN", "program": "dft", "energy_above_hull_meV_per_atom": 20, "magnetic_order": "none"}, "notes_on_the_results": {"notes": ["Relaxing moves the nearest atoms: 6 O by 0.17 Å outwards on average.", "The crystal's gap in r²SCAN is 4.96 eV, and the vacancy leaves 1.0 electrons in it, about 0.3 eV above the valence band, and 3.0 empty states in it, about 0.7 eV above the valence band. Further filled levels lie up to about 0.3 eV above the valence band.", "Many real oxides, nitrides and halides trap a hole on one or two anions beside a cation's vacancy, and a functional without exact exchange tends to spread it. So such a vacancy's empty levels may lie much deeper in the gap, and nothing here shows that it is a shallow acceptor.", "A learned potential (PET-OMat) gave DFT its first guess. It also pushed the atoms around this vacancy to look for other minima, and the lowest that it reached in that way led DFT to a higher form. Four further starting structures for DFT had a new bond between two of the vacancy's anions. Those gave no clearly lower form. Also relaxed: the same site from a pushed guess, 0.13 eV higher (its largest move is O's 0.78 Å, its shortest new contact is O–O at 1.49 Å and its highest filled level lies about 0.6 eV above the valence band); the same site from a starting structure with bonded anions, 0.24 eV higher (its largest move is O's 1.60 Å, its shortest new contact is O–O at 1.36 Å and its highest filled level lies about 1.2 eV above the valence band); the same site from a starting structure with bonded anions, 1.06 eV higher (its largest move is O's 1.44 Å, its shortest new contact is O–O at 1.44 Å and its highest filled level lies about 0.7 eV above the valence band); the same site from a starting structure with bonded anions, 1.09 eV higher."]}, "run_times": {"this_property": ["The learned potential PET-OMat, relaxations of a supercell with a vacancy (119 atoms, 1 defect position): 45 s on 16 vCPUs (Intel Xeon).", "r²SCAN relaxation in a fixed cell, 13 runs (8 k-points): from 53 s (120 atoms, 5 steps) to 4.2 min (119 atoms, spin-polarised, 12 steps) on 16 vCPUs (AMD EPYC), summing to 28 min.", "r²SCAN single point, 17 runs (119 atoms, spin-polarised): from 68 s (8 k-points) to 3.5 min (18 k-points) on 16 vCPUs (AMD EPYC), summing to 27 min.", "r²SCAN single point, 2 runs (10 atoms): 9 s (96 k-points) and 15 s (216 k-points) on 4 vCPUs (AMD EPYC).", "Together these used 15 vCPU-hours.", "Its runs, timed or not, include those on the perfect crystal, but not any shared ones behind its element's energy."]}}